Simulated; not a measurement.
{"formula": "ScFeGe", "space_group": "P-62m", "property": "phonon-limited electrical resistivity", "method": {"name": "Harmonic phonons and their coupling to each spin's electrons by linear response in PBEsol, without spin–orbit coupling, and then the Boltzmann equation with the spins held in the ground state's order, whose result our own script scales to the converged plasma energies", "program": "dft", "known_error": "It leaves out magnons and disorder of the spins, and in our tests it gave 0.24 to 0.79 times the measured resistivities of seven magnets that are ordered at 300 K, and Fe's current a polarisation of 21%, against 77% measured in a film (arXiv:2412.20531)."}, "notes": ["The mesh of phonons stands for a supercell 13 Å wide.", "Magnons and disorder of the spins are left out. They add to the resistivity and mix the two spins' currents, the more so the nearer the ordering temperature is, which isn't calculated here.", "A magnet's phonons are interpolated plainly, with no correction from the mesh for the Fermi surface, which can put λ a fifth or more off.", "These numbers are for spins that are held in order, which can itself make directions differ. If the real crystal orders only below 300 K, or not at all, then at 300 K its current isn't polarised, and any disordered moments may scatter more than the phonons do.", "It's in PBEsol since we don't run r²SCAN's linear response on magnets.", "The remaining notes are on the crystal's structure and ground state.", "r²SCAN puts the magnetic metals Cr, Fe and Co too low in energy beside many of their compounds, so one that has been made can seem unstable, most of all where that element is among its competing phases.", "r²SCAN can give a metal moments that are too large, or that the real one lacks, and can choose the wrong order."], "caution": "Some of these results are doubtful; see the notes after them.", "structure": {"cell": {"a": 6.511, "c": 4.009}, "sites": [["Sc", "3f", 0.4222, 0, 0], ["Fe", "3g", 0.7787, 0, 0.5], ["Ge", "1a", 0, 0, 0], ["Ge", "2d", "1/3", "2/3", 0.5]], "relaxed_in": "r²SCAN", "starting_structure": "a calculated one from the Materials Project"}, "values": {"resistivity_300K_microohm_cm": 370, "principal_resistivity_300K_microohm_cm": [340, 380, 390], "current_weighted_mean_free_path_300K_nm": 0.88, "size_of_the_currents_spin_polarisation_percent": 0, "carriers_by_spin": {"each": {"plasma_energy_eV": 1.2, "states_at_fermi_level_per_eV_per_atom": 0.52, "electron_phonon_coupling_lambda": 1.01, "transport_electron_phonon_coupling": 0.99}}}, "measured": ["The measured Néel temperature is 36 K, from the magnetic susceptibility, on a single crystal (Karna et al., arXiv:2009.14387, 2020)."], "ground_state": {"method": "r²SCAN", "program": "dft", "energy_above_hull_meV_per_atom": 23, "magnetic_order": "antiferromagnetic"}, "notes_on_the_results": {"notes": ["The ground state is a semimetal, whose bands overlap by under 0.5 eV, so the values depend strongly on where the functional puts the bands' edges. Two such crystals that we compared with measurements got only about a third of their measured resistivities.", "The values aren't for the structure given, but for the one to which it relaxes again in PBEsol, where its volume is 6.2% smaller. The moments within its atoms' spheres are 35% below the ground state's.", "The resistivity that is given without an axis is the inverse of the conductivity's mean over directions, any mean free path is a mean too, and each plasma energy a root mean square. The mean free path is so short that a real crystal's resistivity would begin to saturate.", "The two spins conduct alike along every direction, so the current isn't polarised.", "Any mean free path isn't scaled to the converged plasma energies, and its convergence wasn't checked. With an eighth of the points on the mesh for the Fermi surface, the resistivity differs by up to 13%. For any spin that carries much of the current, the full mesh's density of states is within 3% of the converged one. The phonons' own mesh wasn't refined.", "The remaining notes are on the crystal's structure and ground state.", "Learned potentials relaxed some other structures of this formula and put them higher, and DFT didn't calculate them, so one may still be lower.", "In its magnetic order, a distortion shifts atoms by up to 0.01 Å, which is averaged out in the structure that is given."]}, "run_times": {"this_property": ["PBEsol single point (18 atoms, 32 k-points, spin-polarised): 20 s on 4 vCPUs (AMD EPYC).", "PBEsol single point (18 atoms, 384 k-points, spin-polarised): 38 s on 16 vCPUs (AMD EPYC).", "PBEsol relaxation (18 atoms, 144 k-points, spin-polarised, 7 steps): 41 s on 16 vCPUs (AMD EPYC).", "PBEsol DFPT electron–phonon coupling with its ground state and Boltzmann resistivity (18 atoms, 6×6×6 k-mesh, 2×2×2 q-mesh, 14×14×14 fine k- and q-mesh, spin-polarised): 6.2 h on 60 vCPUs (Intel Xeon).", "Together these used 373 vCPU-hours."]}}